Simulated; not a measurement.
{"formula": "LiUSn2S5", "space_group": "Cmc2_1", "property": "effective masses", "method": {"name": "r²SCAN+rVV10 without spin–orbit coupling or phonons, as the bare bands' conductivity masses, averaged over each edge's carriers at 300 K", "program": "The DFT code and BoltzTraP2 26.3.1"}, "notes": ["The layers lie in the ac plane.", "By the lengths of its bonds it only just counts as layered, so the mass within its layers needn't be that of separate sheets.", "A carrier's mass is the harmonic mean over directions.", "The distance to the next band is the least at one k-point, among the states within 0.1 eV of the edge.", "The masses are averaged over magnetic domains.", "The moments are held in their order, which a real crystal may have lost at 300 K. Another order, even of nearly the same energy, can halve or double a heavy mass.", "In reality an actinide's 5f bands are much changed by spin–orbit coupling and by correlation, which are left out, so the figures for any edge that is made of them are only a rough guide.", "The remaining notes are on the crystal's structure and ground state.", "A partly filled 5f shell has several states in r²SCAN, and a calculation can end in one that is up to 0.1 eV per atom above the lowest, with another gap and another ranking of the magnetic orders.", "The ground state's moments on uranium are the spins alone, without the orbital moments that spin–orbit coupling brings. The real moments on uranium, and their order, may be quite different, or they may vanish.", "r²SCAN puts the filled 5f levels of uranium too high and the empty ones too low, so the real gap may be much wider than r²SCAN's.", "The ground state's band edges weren't searched for again with spin–orbit coupling, so its gap with that may be too wide. The ground state's two gaps alone don't show whether spin–orbit coupling has inverted the bands.", "r²SCAN+rVV10 can choose the wrong magnetic order, or give one to a crystal that really has none."], "caution": "Some of these results are doubtful; see the notes after them.", "structure": {"cell": {"a": 3.973, "b": 17.21, "c": 12.738}, "sites": [["Li", "4a", 0, 0.0546, 0], ["U", "4a", 0, 0.2848, 0.4298], ["Sn", "4a", 0, 0.3952, 0.8073], ["Sn", "4a", 0, 0.4057, 0.1795], ["S", "4a", 0, 0.0044, 0.175], ["S", "4a", 0, 0.1322, 0.4459], ["S", "4a", 0, 0.1978, 0.0595], ["S", "4a", 0, 0.2353, 0.7932], ["S", "4a", 0, 0.4334, 0.3916]], "relaxed_in": "r²SCAN+rVV10", "starting_structure": "a calculated one from the Alexandria database"}, "values": {"electron_mass_mₑ": 13, "electron_masses_by_direction_mₑ": {"along c": 7.3, "along a": 16, "along b": 31}, "electron_mass_within_layers_mₑ": 10, "electron_density_of_states_mass_mₑ": 7.1, "effective_density_of_conduction_states_at_300_K_per_cm3": 4.8e+20, "distance_to_the_next_conduction_band_of_its_spin_eV": 0.0, "hole_mass_mₑ": 0.69, "hole_masses_by_direction_mₑ": {"along a": 0.4, "along b": 0.89, "along c": 1.4}, "hole_mass_within_layers_mₑ": 0.62, "hole_density_of_states_mass_mₑ": 0.74, "effective_density_of_valence_states_at_300_K_per_cm3": 1.6e+19, "distance_to_the_next_valence_band_of_its_spin_eV": 0.13}, "ground_state": {"method": "r²SCAN+rVV10", "program": "dft", "energy_above_hull_meV_per_atom": 81, "magnetic_order": "antiferromagnetic"}, "notes_on_the_results": {"notes": ["Spin–orbit coupling, which is left out, takes much of r²SCAN+rVV10's gap, so the real masses may be far from these, and even several times lighter.", "The gap of these bands, 0.17 eV, is well under HSE06's, 0.83, so their edges may be other states than the real ones, or have other shapes.", "The magnetic cell is twice as large as the crystal's primitive cell. That folds the bands, so the next band can be the same one, brought from another wavevector."], "on_the_method": {"known_error": "We have no test on magnets or on bands as narrow as its electrons', whose masses depend strongly on the functional, and whose real carriers often hop as small polarons."}}, "run_times": {"this_property": ["r²SCAN+rVV10 single point with band energies, 8 runs (36 atoms, 120 k-points, spin-polarised): from 2.7 min (bands at 24 k-points) to 12 min (bands at 160 k-points) on 16 vCPUs (Intel Xeon), summing to 53 min.", "BoltzTraP2, band interpolation and Boltzmann transport (36 atoms, 16 bands, 477 irreducible k-points): 9 s on 4 vCPUs (AMD EPYC).", "Together these used 14 vCPU-hours."]}}